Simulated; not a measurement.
{"formula": "Ba2Rh3", "space_group": "P-3m1", "property": "magnetic ground state among collinear orders", "method": {"name": "r²SCAN+rVV10", "program": "dft", "known_error": "On metals with no moment on V to Ni or in an f shell in our tests, it told rightly whether a magnet has a net moment or is an antiferromagnet in 4 of 7, gave moments to 7 of 18 that have no magnetic order, and made weak magnets' moments several times too large. Its competing phases and elements may have used any of our builds. Put on one zero, their energies agreed within 0.13 meV per atom in nine of ten, but about one magnetic run in fifty ended in another state."}, "notes": ["The moments are spins alone, and a site's is that within a sphere whose radius is about 0.4 of its atom's shortest bond.", "A label such as Rh1 counts that element's sites, in the structure's order.", "r²SCAN+rVV10 can give a metal moments that are too large, or that the real one lacks, and can choose the wrong order."], "caution": "Some of these results are doubtful; see the notes after them.", "structure": {"cell": {"a": 4.452, "c": 9.088}, "sites": [["Ba", "2d", "1/3", "2/3", 0.2692], ["Rh", "1a", 0, 0, 0], ["Rh", "2d", "1/3", "2/3", 0.9552]], "relaxed_in": "r²SCAN+rVV10", "starting_structure": "a calculated one from the Alexandria database"}, "values": {"magnetic_order": "ferromagnetic", "kind_of_order_is_decided_in_this_method": true, "net_moment_μB_per_formula_unit": 1.45, "magnetisation_T": 0.11, "site_moments_μB": {"Rh1": 0.3, "Rh2": 0.28}, "spin_polarisation_at_fermi_level_percent": -59, "list_of_orders": [{"order": "parallel spins", "energy_meV_per_magnetic_atom": 0}, {"order": "spins opposed in all of the Rh2–Rh2 pairs at 8.71 Å (0.4 μB on Rh)", "energy_meV_per_magnetic_atom": 14.8}, {"order": "parallel spins with another filling of the orbitals", "energy_meV_per_magnetic_atom": 17.1}, {"order": "no moments", "energy_meV_per_magnetic_atom": 27}]}, "ground_state": {"method": "r²SCAN+rVV10", "program": "dft", "energy_above_hull_meV_per_atom": 67}, "notes_on_the_results": {"notes": ["By their coarse meshes of k-points, the list's energies can be several meV off.", "The polarisation is averaged over about 0.1 eV, and is negative since it favours the minority spin.", "The crystal lies 67 meV per atom above another structure of this formula, one from OQMD in space group Cmce.", "This is the lowest state found from 11 collinear starts. The list's distances and energies, per Rh, are from rougher runs with fewer k-points, on the structure relaxed from parallel spins. With the two compared states relaxed and with the full k-points, the best other state lies 10.4 meV per Rh higher.", "The best other state, which lay at +27 meV per Rh in the rougher runs, has relaxed into a structure that differs from the ground state's by a strain of up to 2.9% and shifts of up to 0.09 Å. A start with parallel spins that is relaxed from there reaches no clearly lower form."]}}